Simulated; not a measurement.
{"formula": "PtS2", "space_group": "P-3m1", "property": "an insulator's quasiparticle gap, as photoemission measures it", "method": {"name": "a repeat of G₀W₀, starting from the crystal as relaxed in r²SCAN+rVV10", "program": "VASP 6.6.1", "settings": {"start": "r²SCAN"}, "as_run": ["G₀W₀ was repeated only on a coarser k-mesh and with the smaller bases, with no estimate of the repeat's own error. The corrections for finer meshes and for the largest basis are our DFT code's in both results, and are unchecked."], "by_quantity": ["band gap, least direct gap: G₀W₀ from r²SCAN"], "the_first_calculation_in_general": "One step of many-body perturbation theory corrects a starting functional's band edges for screened exchange and correlation. Excitons, phonons and spin–orbit coupling, which usually lower absorption edges, are left out. Started from r²SCAN it averaged 0.1 eV above 24 simple solids' measured gaps, and started from HSE06 0.3, scattering by 0.2. From r²SCAN, shallow filled d levels left gaps too narrow, by 1.4 eV in CuCl and 0.5 in ZnO, probably partly because our basis is incomplete. Our DFT code calculates the quasiparticle levels. Our own scripts extrapolate them in plane waves and k-points, interpolate the corrections onto the crystal's denser bands, and for heavy atoms may estimate spin–orbit coupling from its effect in r²SCAN."}, "caution": "Some of these results are doubtful; see the notes after them.", "values": {"band_gap_by_G₀W₀_from_r²SCAN_in_eV": 1.33, "least_direct_gap_by_G₀W₀_from_r²SCAN_in_eV": 1.57, "excess_of_the_least_direct_gap_over_the_band_gap_by_G₀W₀_from_r²SCAN_in_eV": 0.23}, "structure": {"cell": {"a": 3.552, "c": 5.127}, "sites": [["Pt", "1a", 0, 0, 0], ["S", "2d", "1/3", "2/3", 0.2391]], "relaxed_in": "r²SCAN+rVV10", "starting_structure": "a measured one from the Crystallography Open Database"}, "notes_on_the_results": {"notes": ["VASP repeated G₀W₀ from r²SCAN on the ground state's structure, with its own PAW files, on 144 k-points. A band edge lies off that mesh, so the two codes are taken to differ there as they do on it. VASP also repeated the runs that extrapolate the basis, up to a cutoff of 400 eV in the screening, on a coarse mesh. The corrections for finer meshes and higher cutoffs are our DFT code's.", "Band gap by G₀W₀: 1.33 eV with VASP's runs in place of those of our DFT code, against 1.18 from our DFT code alone. The least direct gap is 1.57 eV, against 1.47.", "G₀W₀ was repeated only on a coarser k-mesh and with the smaller bases, with no estimate of the repeat's own error. The corrections for finer meshes and for the largest basis are our DFT code's in both results, and are unchecked."]}, "run_times": {"this_calculation": ["VASP, G₀W₀@r²SCAN quasiparticle energies with their ground state, 4 runs (3 atoms): from 21 s (9 k-points, 144 bands, 100 eV screening cutoff) to 4.8 min (144 k-points, 144 bands, 100 eV screening cutoff) on 16 vCPUs, summing to 8.9 min."]}}